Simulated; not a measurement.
{"material": "amorphous Hf₀.₇Ge₀.₃O₂ on 4H-SiC", "family": "amorphous insulators on GaN and silicon carbide", "design": {"channel": "4H-SiC", "host": "Hf", "guest": "Ge", "share": 0.3, "nitrogen": 0}, "what": "one cell of amorphous Hf₀.₇Ge₀.₃O₂", "formula": "Hf24Ge10O68", "method": "Quenched from the melt with the learned potential PET-MAD, which also gave the vibrations, and relaxed with its cell in r²SCAN (our DFT code). The gap with vibrations is from one snapshot, so its difference from the gap at rest is noisy. A gap is at Γ. It passes over one filled level for every 20 anions, and up to as many empty ones that are spread over fewer than ten atoms. The optical permittivity is from r²SCAN in VASP.", "check_against_measurements": {"summary": "Barriers for holes were compared with 18 photoemission values from three groups, mostly of simple oxides on GaN. A change of insulator within one group's values was 0.63 eV off, against 1.03 eV for predicting no change, but among the metal oxides alone it was hardly better than predicting no change. Barriers for electrons failed the same check (1.6 eV off, no better than no change), and oxynitrides, the interface's own dipole and the other properties are unchecked.", "properties": {"barrier for holes": {"bar": "missed, with an error in a change of 0.63 eV, where 0.5 was allowed and predicting no change gives 1.03", "least_change_taken_as_resolved": "0.65 eV"}}, "failed": {"barrier for electrons": "an error in a change of 1.63 eV, against a bar of 0.50 and 1.60 for predicting no change"}}, "known_limit": "Against 12 measured cases on GaN and SiC, ten of this method's conduction edges were within about 0.8 eV, as often high as low. MgO's was about 3 eV too low, and that of an oxide of Al and Ti 1.5 eV too high. So a change in the barrier for electrons between insulators was no better than predicting none.", "caveats": ["By our own rule, a cell is partly crystallised if its cations' strongest Bragg peak is over half a perfect crystal's. Glassy ones have 0.15 to 0.4 of it, and some lie between.", "The hybrid's gaps of these glasses can miss those of real films by about 2 eV either way. Silica's is 9.9 eV against a measured 8.9 (Afanas'ev and Stesmans, 2000), and MgO's barriers on GaN are 2.3 eV for holes and 0.1 for electrons, against a measured 1.2 and 2.8 (Supardan and colleagues, 2019)."], "quench_ps": 13.8, "partly_crystallised": false, "density_g_cm3": 7.295, "optical_permittivity_zz": 3.679, "gap_ev": {"r2scan": 4.289, "hse06": 5.387, "dielectric_dependent_pbe0": 6.354, "dielectric_dependent_pbe0_with_vibrations": 6.12}, "cations": {"Ge": {"anions_around": 4.1, "median_bond_angstrom": 1.749}, "Hf": {"anions_around": 6.167, "median_bond_angstrom": 2.101}}, "largest_force_left_ev_angstrom": 0.047, "structure_from_learned_potential": {"lattice_angstrom": [[11.165, 0.0, 0.0], [0.0, 11.165, 0.0], [0.0, 0.0, 11.165]], "sites_fractional": [["Ge", 0.1273, 0.2183, 0.3711], ["Ge", 0.1708, 0.0205, 0.0588], ["O", 0.3122, 0.6992, 0.5474], ["O", 0.1549, 0.8767, 0.5209], ["Hf", 0.7913, 0.8342, 0.8917], ["O", 0.9566, 0.4349, 0.1738], ["O", 0.697, 0.275, 0.9336], ["Hf", 0.6692, 0.2376, 0.1223], ["O", 0.6422, 0.8786, 0.8034], ["O", 0.6339, 0.7185, 0.9467], ["Ge", 0.9148, 0.5355, 0.0669], ["O", 0.3803, 0.9044, 0.4051], ["O", 0.5794, 0.3143, 0.4996], ["Hf", 0.5135, 0.3268, 0.8609], ["Hf", 0.0319, 0.2818, 0.1321], ["Hf", 0.6702, 0.8879, 0.6227], ["O", 0.1756, 0.6247, 0.8922], ["O", 0.149, 0.8676, 0.0683], ["O", 0.4969, 0.22, 0.0035], ["O", 0.2108, 0.0168, 0.9022], ["Ge", 0.0665, 0.942, 0.3912], ["O", 0.5179, 0.4846, 0.9785], ["O", 0.7868, 0.2487, 0.5371], ["O", 0.509, 0.7815, 0.6471], ["O", 0.7552, 0.1296, 0.2632], ["O", 0.1595, 0.2596, 0.5133], ["O", 0.1737, 0.0556, 0.346], ["O", 0.9762, 0.6694, 0.1036], ["Ge", 0.7928, 0.155, 0.8569], ["O", 0.0601, 0.7999, 0.8029], ["Hf", 0.7343, 0.4269, 0.5722], ["Hf", 0.8072, 0.4157, 0.8464], ["O", 0.938, 0.963, 0.2689], ["Hf", 0.4858, 0.7906, 0.8397], ["Hf", 0.9105, 0.7823, 0.2205], ["O", 0.3668, 0.7334, 0.9802], ["O", 0.0571, 0.7879, 0.3415], ["O", 0.0466, 0.0331, 0.7208], ["O", 0.0371, 0.682, 0.6049], ["Hf", 0.3219, 0.2612, 0.5941], ["Hf", 0.8384, 0.1236, 0.4206], ["O", 0.468, 0.2299, 0.7131], ["O", 0.5419, 0.6473, 0.1646], ["O", 0.147, 0.5328, 0.3715], ["Hf", 0.3625, 0.8907, 0.5889], ["O", 0.8384, 0.8915, 0.7127], ["O", 0.5004, 0.1643, 0.2364], ["O", 0.6259, 0.3687, 0.2287], ["O", 0.8552, 0.2268, 0.0865], ["O", 0.3292, 0.3921, 0.874], ["Hf", 0.1539, 0.6844, 0.4666], ["O", 0.9767, 0.2132, 0.3294], ["Hf", 0.3356, 0.5574, 0.9603], ["Hf", 0.3684, 0.052, 0.3067], ["O", 0.3844, 0.1866, 0.4353], ["O", 0.6659, 0.0572, 0.069], ["Hf", 0.2086, 0.804, 0.907], ["O", 0.2894, 0.0568, 0.6394], ["O", 0.6931, 0.1149, 0.746], ["Hf", 0.8517, 0.0426, 0.1208], ["O", 0.5556, 0.7082, 0.4057], ["O", 0.313, 0.8408, 0.7625], ["O", 0.2625, 0.5133, 0.1156], ["O", 0.5127, 0.0016, 0.6007], ["O", 0.1177, 0.3028, 0.9787], ["O", 0.4534, 0.9469, 0.9239], ["O", 0.7828, 0.5217, 0.4319], ["Ge", 0.1879, 0.0754, 0.7567], ["Hf", 0.442, 0.59, 0.6172], ["Hf", 0.4991, 0.319, 0.3404], ["O", 0.0395, 0.0941, 0.0945], ["O", 0.7733, 0.7164, 0.2944], ["O", 0.8313, 0.8627, 0.0764], ["O", 0.6488, 0.3968, 0.7504], ["O", 0.4316, 0.6098, 0.7926], ["O", 0.1813, 0.2837, 0.2412], ["O", 0.2994, 0.6874, 0.2942], ["O", 0.7099, 0.0287, 0.5075], ["O", 0.7567, 0.7625, 0.5353], ["O", 0.3843, 0.448, 0.3284], ["Hf", 0.0158, 0.608, 0.7778], ["Ge", 0.6152, 0.594, 0.0402], ["Ge", 0.705, 0.6585, 0.4309], ["Hf", 0.4857, 0.0449, 0.0566], ["O", 0.861, 0.4891, 0.6938], ["O", 0.4706, 0.9277, 0.1999], ["O", 0.6077, 0.5576, 0.5691], ["O", 0.8926, 0.2645, 0.8115], ["O", 0.2104, 0.2319, 0.7522], ["O", 0.7553, 0.5134, 0.03], ["Hf", 0.6077, 0.159, 0.6007], ["Ge", 0.2665, 0.5311, 0.2695], ["O", 0.3598, 0.4314, 0.5977], ["O", 0.9602, 0.4863, 0.925], ["Ge", 0.1738, 0.3556, 0.8451], ["O", 0.11, 0.453, 0.7463], ["Hf", 0.4587, 0.7621, 0.2732], ["Hf", 0.0018, 0.8781, 0.6501], ["O", 0.8644, 0.6826, 0.8505], ["O", 0.9584, 0.9958, 0.494], ["O", 0.301, 0.0706, 0.1297], ["O", 0.8496, 0.0273, 0.9258]]}, "structure_after_r2scan": {"lattice_angstrom": [[11.065, -0.005, -0.042], [-0.005, 11.262, -0.078], [-0.042, -0.078, 11.14]], "sites_fractional": [["Ge", 0.1252, 0.2167, 0.3716], ["Ge", 0.1622, 0.0167, 0.057], ["O", 0.3056, 0.6953, 0.5477], ["O", 0.1479, 0.8747, 0.5247], ["Hf", 0.7858, 0.8376, 0.8859], ["O", 0.9543, 0.4389, 0.1703], ["O", 0.6922, 0.2803, 0.94], ["Hf", 0.6639, 0.2355, 0.1281], ["O", 0.6349, 0.8692, 0.7911], ["O", 0.6275, 0.7241, 0.9519], ["Ge", 0.9174, 0.5363, 0.0606], ["O", 0.386, 0.9009, 0.4092], ["O", 0.5705, 0.3094, 0.5075], ["Hf", 0.5066, 0.3247, 0.8647], ["Hf", 0.0279, 0.2836, 0.1342], ["Hf", 0.665, 0.8751, 0.6084], ["O", 0.1713, 0.6207, 0.882], ["O", 0.1239, 0.866, 0.0661], ["O", 0.4918, 0.2162, 0.006], ["O", 0.2012, 0.0082, 0.9014], ["Ge", 0.0688, 0.9447, 0.3901], ["O", 0.5144, 0.4911, 0.9897], ["O", 0.7791, 0.2521, 0.5395], ["O", 0.5006, 0.7738, 0.6436], ["O", 0.7519, 0.1234, 0.2692], ["O", 0.1528, 0.2567, 0.5159], ["O", 0.1772, 0.0575, 0.3522], ["O", 0.0014, 0.6624, 0.0733], ["Ge", 0.79, 0.1592, 0.8638], ["O", 0.0529, 0.7936, 0.7895], ["Hf", 0.7169, 0.4343, 0.5696], ["Hf", 0.7986, 0.416, 0.8447], ["O", 0.9543, 0.9642, 0.2605], ["Hf", 0.4806, 0.788, 0.8389], ["Hf", 0.9625, 0.7909, 0.1851], ["O", 0.3558, 0.7352, 0.9803], ["O", 0.0897, 0.798, 0.326], ["O", 0.0333, 0.0224, 0.7153], ["O", 0.0313, 0.6715, 0.5956], ["Hf", 0.3143, 0.2527, 0.6007], ["Hf", 0.8351, 0.1274, 0.4271], ["O", 0.4617, 0.2247, 0.7195], ["O", 0.5744, 0.6587, 0.1839], ["O", 0.1513, 0.5456, 0.3574], ["Hf", 0.3565, 0.8871, 0.5923], ["O", 0.8257, 0.9051, 0.7166], ["O", 0.4939, 0.1611, 0.2379], ["O", 0.6259, 0.3615, 0.2422], ["O", 0.8498, 0.2251, 0.0937], ["O", 0.3232, 0.3909, 0.8753], ["Hf", 0.1494, 0.6868, 0.4645], ["O", 0.9727, 0.2123, 0.3305], ["Hf", 0.3309, 0.5592, 0.9581], ["Hf", 0.3685, 0.0463, 0.3102], ["O", 0.3824, 0.1787, 0.4419], ["O", 0.6623, 0.0561, 0.072], ["Hf", 0.1964, 0.7984, 0.9012], ["O", 0.2829, 0.0511, 0.6448], ["O", 0.6844, 0.1211, 0.756], ["Hf", 0.8491, 0.0416, 0.1246], ["O", 0.6226, 0.7658, 0.4192], ["O", 0.3064, 0.8349, 0.7634], ["O", 0.2674, 0.5177, 0.1167], ["O", 0.5114, 0.9942, 0.6041], ["O", 0.1113, 0.3101, 0.9816], ["O", 0.4535, 0.9452, 0.9224], ["O", 0.7834, 0.5378, 0.4425], ["Ge", 0.1727, 0.0684, 0.7555], ["Hf", 0.4251, 0.5805, 0.6243], ["Hf", 0.4933, 0.3121, 0.3469], ["O", 0.0364, 0.0996, 0.0892], ["O", 0.8416, 0.7137, 0.2829], ["O", 0.8419, 0.8636, 0.0694], ["O", 0.6369, 0.3982, 0.7519], ["O", 0.4307, 0.6068, 0.799], ["O", 0.1799, 0.2798, 0.2422], ["O", 0.3388, 0.6834, 0.2985], ["O", 0.7086, 0.0269, 0.5129], ["O", 0.8196, 0.7823, 0.5346], ["O", 0.3823, 0.442, 0.3355], ["Hf", 0.0076, 0.6024, 0.7691], ["Ge", 0.6163, 0.6009, 0.046], ["Ge", 0.7667, 0.6878, 0.4169], ["Hf", 0.4818, 0.0423, 0.0568], ["O", 0.8491, 0.4897, 0.6923], ["O", 0.4773, 0.9263, 0.2033], ["O", 0.5823, 0.5491, 0.5625], ["O", 0.8886, 0.2668, 0.8142], ["O", 0.1999, 0.2238, 0.7581], ["O", 0.756, 0.5215, 0.0281], ["Hf", 0.6041, 0.1542, 0.6068], ["Ge", 0.281, 0.5387, 0.2694], ["O", 0.3466, 0.4223, 0.6082], ["O", 0.9541, 0.4861, 0.9162], ["Ge", 0.1648, 0.3536, 0.8442], ["O", 0.1022, 0.4461, 0.741], ["Hf", 0.4897, 0.7742, 0.2914], ["Hf", 0.9788, 0.8664, 0.638], ["O", 0.8569, 0.6871, 0.84], ["O", 0.9567, 0.9986, 0.4887], ["O", 0.296, 0.0546, 0.1319], ["O", 0.8455, 0.0321, 0.9297]]}, "run_times": ["r²SCAN and HSE06 on the channel's crystal in our DFT code (8 atoms): 8 s on 16 vCPUs (Intel Xeon).", "melt, quench and vibrations of the glass with PET-MAD, 6 runs (102 atoms): 838 to 933 s each on 4 vCPUs (Intel Xeon).", "r²SCAN relaxation of the glass in our DFT code, 6 runs (102 atoms): 213 to 309 s each on 16 vCPUs (AMD EPYC).", "levels of the glass in our DFT code, once with HSE06 and twice with dielectric-dependent PBE0, 6 runs (102 atoms): 456 to 827 s each on 16 vCPUs (AMD EPYC, Intel Xeon).", "melt and quench of the insulator on the channel with PET-MAD, 10 runs (279 atoms): 1,202 to 2,588 s each on 16 vCPUs (AMD EPYC, Intel Xeon).", "r²SCAN relaxation of the stack in our DFT code, 10 runs (375 atoms): 225 to 1,147 s each on 16 vCPUs (Intel Xeon)."]}